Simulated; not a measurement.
{"formula": "Zn", "space_group": "P6_3/mmc", "property": "the bulk modulus, at the volume where the RPA's energy is least", "method": {"name": "the RPA on the bulk modulus, starting from the crystal as relaxed in r²SCAN", "program": "our DFT code", "in_general": "Exact exchange plus correlation in the random-phase approximation (RPA), on r²SCAN's orbitals, at five volumes, without vibrations. The ground state's own method gives the curve's shape. Against measurements listed by Goldzak et al. (2022) and Levämäki et al. (2014), it missed on average by 2% for seven simple insulators, 4% for ten nonmagnetic transition metals and 7% for five soft metals. r²SCAN missed by 3, 8 and 6%. VASP gives the exchange and correlation energies, or our DFT code for a soft metal, and in a check the other repeats them. Our own scripts choose the cells, combine and extrapolate the runs, and fit the curve.", "caveats": ["The error is judged from the energies' scatter and their changes with the settings, and from the error of the volume, on which a modulus depends steeply. It leaves out the RPA's own error."]}, "notes": ["The error is judged from the energies' scatter and their changes with the settings, and from the error of the volume, on which a modulus depends steeply. It leaves out the RPA's own error. The calculations went as far as 196 k-points."], "caution": "Some of these results are doubtful; see the notes after them.", "structure": {"cell": {"a": 2.623, "c": 4.812}, "sites": [["Zn", "2c", "1/3", "2/3", 0.25]], "relaxed_in": "r²SCAN", "starting_structure": "a measured one from the Crystallography Open Database"}, "values": {"bulk_modulus_by_the_RPA_in_GPa": null}, "notes_on_the_results": {"notes": ["Our DFT code calculated the energy by the RPA, with exact exchange, on r²SCAN's orbitals, at 11.74, 12.49, 13.30, 14.16 and 15.07 Å³ per atom. The cell's shape changes as it does under a slight pressure in r²SCAN.", "Bulk modulus by the RPA: 48 ± 10 GPa, at zero pressure and without vibrations. That is at 14.90 Å³ per atom, where its energy is least.", "This result is too unsure to count as a result, since its error is over 15% of the modulus.", "From the same cells r²SCAN gives 65 GPa, at its own 14.34 Å³ per atom, and 45 at the RPA's volume.", "Both methods' values here are for a cell whose shape is free, which is Reuss's bound. This crystal yields unevenly, so in r²SCAN Hill's mean, which a ground state's stiffness gives, is about 20% higher. That difference comes from the definition, and not from the method.", "At those volumes the RPA's energy lies 231, 107, 39, 3 and 0 meV per atom above the lowest of them, and r²SCAN's figures are 190, 78, 24, 0 and 6.", "r²SCAN's curve is scaled and tilted to fit the RPA's energies, which scatter about it by 2.4 meV per atom. The symmetry is kept, so nothing here tests whether the crystal is stable."]}, "run_times": {"this_calculation": ["Our DFT code, r²SCAN relaxation in a fixed cell, 11 runs (2 atoms, 8,750 k-points, 1 step): 13 to 17 s each on 4 vCPUs (Intel Xeon), summing to 2.7 min.", "Our DFT code, RPA@r²SCAN total energy at reduced cutoffs with its ground state, 10 runs (2 atoms, 200 eV response cutoff): from 58 s (108 k-points, 64 empty bands) to 22 min (196 k-points, 53 empty bands) on 16 vCPUs, summing to 50 min.", "Our DFT code, r²SCAN single point, 5 runs (2 atoms, 5,324 k-points, 800 eV cutoff): 10 to 13 s each on 4 vCPUs (Intel Xeon), summing to 57 s.", "Our DFT code, RPA@r²SCAN total energy with its ground state, 5 runs (2 atoms, 108 k-points, 400 eV response cutoff): from 2.2 min (160 empty bands) to 7.5 min (194 empty bands) on 16 vCPUs, summing to 22 min.", "Together these used 20 vCPU-hours."]}}